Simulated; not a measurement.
{"formula": "ScCoIrB2", "space_group": "I-4m2", "property": "plasma frequency and Fermi velocity", "method": {"name": "r²SCAN", "program": "The DFT code and BoltzTraP2 26.3.1", "known_error": "In our tests on 28 metals, its plasma frequencies missed the measured ones by 13% in the median and were mostly too high, most of all in the magnets Fe and FeSn, at 1.7 and 2.6 times the measured."}, "notes": ["BoltzTraP2 interpolated the bands from 330 irreducible k-points. The sums over the Fermi surface are at 300 K, without spin–orbit coupling. The plasma frequency is Drude's, unscreened. All electrons are taken to have one mean free path λ, which isn't calculated. Correlations that make electrons heavier are left out.", "The remaining notes are on the crystal's structure and ground state.", "r²SCAN puts the magnetic metals Cr, Fe and Co too low in energy beside many of their compounds, so one that has been made can seem unstable, most of all where that element is among its competing phases."], "structure": {"cell": {"a": 3.624, "c": 8.56}, "sites": [["Sc", "2a", 0, 0, 0], ["Co", "2c", 0, 0.5, 0.25], ["Ir", "2d", 0, 0.5, 0.75], ["B", "4e", 0, 0, 0.3823]], "relaxed_in": "r²SCAN", "starting_structure": "a calculated one from the Open Quantum Materials Database"}, "values": {"plasma_frequency_eV": 5.17, "rms_fermi_velocity_1e5_m_per_s": 5.66, "resistivity_times_mean_free_path_1e-16_ohm_m2": 10.9, "lowest_plasma_frequency_eV": 4.5, "highest_plasma_frequency_eV": 6.29, "resistivity_times_mean_free_path_along_best_axis_1e-16_ohm_m2": 7.72, "resistivity_times_mean_free_path_along_worst_axis_1e-16_ohm_m2": 13.7}, "ground_state": {"method": "r²SCAN", "program": "dft", "energy_above_hull_meV_per_atom": 40, "magnetic_order": "none"}, "notes_on_the_results": {"notes": ["The plasma frequency is 4.50 eV in the ab plane and 6.29 along c, with a root mean square of 5.17. On their own k-mesh, these sums have 0.36 states per eV and atom at the Fermi level.", "The resistivity times λ is 13.7 × 10⁻¹⁶ Ω m² in the ab plane and 7.72 along c, with a harmonic mean of 10.9."]}, "run_times": {"this_property": ["r²SCAN single point with band energies, 3 runs (5 atoms, 864 k-points): from 10 s (bands at 153 k-points) to 18 s (bands at 330 k-points) on 4 vCPUs (AMD EPYC), summing to 43 s.", "BoltzTraP2, band interpolation and Boltzmann transport, 2 runs (5 atoms, 5 bands): 9 s (153 irreducible k-points) and 10 s (330 irreducible k-points) on 4 vCPUs (AMD EPYC).", "Together these used 4.1 vCPU-minutes."]}}